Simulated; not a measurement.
{"formula": "AgTaO3", "space_group": "R-3c", "property": "relaxed structure and ground state", "method": {"name": "r²SCAN+D4", "program": "dft", "in_general": "The crystal is relaxed with density functional theory in a plane-wave PAW code, using r²SCAN+D4, with spin. That is r²SCAN, a meta-GGA functional, with the D4 correction for dispersion forces. DFT starts from a learned potential's guess (PET-MAD or PET-OMat) where that lies near the starting structure, and from the starting structure too where the guess goes far. A few collinear magnetic orders are tried wherever a moment survives, and the relaxation keeps the starting symmetry unless such an order lowers it. All this is at 0 K, for perfectly ordered crystals, without zero-point energy, spin–orbit coupling or a Hubbard U. D4 adds an attraction between pairs of atoms, whose strength goes by their elements, their numbers of neighbours and their estimated charges, and a term for triples. For many elements the pairs' strength can change abruptly with the number of neighbours, which put steps of up to 40 meV per atom in the energies of their measured crystals as we scaled the cells. Such steps turned up with Be, Na, Mg, K, Ca, Cr, Mn, Fe, Co, Ni, Rb, Sr, Tc, Ru, Pd, In, Sn, Cs, Ba, Eu, Re, Os, Tl and Pb, though seldom with some of them. Smaller ones, of up to about 7 meV per atom, also turned up with some of the other elements, most often Mo and W."}, "structure": {"cell": {"a": 5.51, "c": 13.731}, "sites": [["Ag", "6a", 0, 0, 0.25], ["Ta", "6b", 0, 0, 0], ["O", "18e", 0.441, 0, 0.25]], "relaxed_in": "r²SCAN+D4", "starting_structure": "a measured one from the Crystallography Open Database", "before_relaxation": {"space_group": "R3c", "cell": {"a": 5.528, "c": 13.716}, "sites": [["Ag", "6a", 0, 0, 0], ["Ta", "6a", 0, 0, 0.2492], ["O", "18b", 0.0097, 0.4499, 0.4982]]}}, "values": {"volume_Å3_per_atom": 12.03, "density_g_per_cm3": 9.3, "formation_energy_eV_per_atom": -2.27, "band_gap_eV": 2.3, "least_direct_gap_eV": 2.39, "magnetic_order": "none"}, "measured": ["Measured at an unlisted temperature, in space group R3c: a = 5.528 Å and c = 13.716 Å (Zeitschrift für Kristallographie 177, 53, 1986; COD 8103400). The relaxed volume is 0.5% smaller. The relaxed crystal is more symmetric than the measured one: its cell's shape differs by strains of up to 0.3%, and its atoms are displaced by up to 0.05 Å."], "notes_on_the_results": {"notes": ["Relaxed AgTaO₃: space group R-3c, 10 atoms in the primitive cell, 12.03 Å³ per atom, 9.30 g/cm³", "The crystal began in space group R3c with 10 atoms in the primitive cell, and ended within 0.03 Å of this higher symmetry.", "Neighbours: Ag has 9 O (3 at 2.43 and 6 at 2.81 Å) [3 more O at 3.08 Å]. Ta has 6 O at 1.99 Å [TaO₆ octahedron]. O has 2 Ta at 1.99 Å (161° apart) and 3 Ag (1 at 2.43 and 2 at 2.81 Å). The shortest Ag–Ta distance is 3.38 Å, Ag–Ag 3.92 Å and Ta–Ta 3.92 Å.", "Formation energy: −2.270 eV per atom, from fcc Ag (space group Fm-3m), bcc Ta (space group Im-3m) and O₂ molecules.", "Magnetism: no moments survive from a start with parallel spins.", "Band gap (r²SCAN+D4): 2.30 eV, indirect, from a point near k = (0.53, 0, 0.11) to the zone-boundary point k = (0, 0.5, 1). The least direct gap is 2.39 eV, at the zone-boundary point k = (0, 0.5, 1). Here k is in the reciprocal axes of the conventional cell."]}, "run_times": {"this_calculation": ["r²SCAN+D4 single point (10 atoms, 4×4×4 k-mesh, spin-polarised): 7 s on 4 vCPUs (AMD EPYC).", "r²SCAN+D4 relaxation (10 atoms, 4×4×4 k-mesh, 11 steps): 12 s on 4 vCPUs (AMD EPYC).", "r²SCAN+D4 relaxation (10 atoms, 7×7×7 k-mesh, 2 steps): 5 s on 16 vCPUs (AMD EPYC).", "r²SCAN+D4 single point with band energies, 2 runs (10 atoms, 4×4×4 k-mesh): 5 s (bands at 18 k-points) and 9 s (bands at 62 k-points) on 4 vCPUs (AMD EPYC).", "Together these used 3.5 vCPU-minutes."]}}